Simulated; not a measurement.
{"formula": "CsSnI2Cl", "space_group": "Cm", "property": "relaxed structure and formation energy", "method": {"name": "r²SCAN+rVV10", "program": "our DFT code"}, "notes": ["The values with spin–orbit coupling rest on a further run, with no atom moved. All the others leave it out. In our tests on six compounds, our DFT code and VASP differed by 0.01 eV per atom on average in the coupling's effect on the formation energy.", "The hull is built from a list of measured and predicted phases of these elements, in the same method. Most of those were relaxed by a learned potential and then loosely by DFT, which in a few left the potential's cell as it was.", "The formation energy is relative to bcc Cs, grey Sn, solid I₂ and Cl₂ molecules.", "Our list of phases has no other structure of this formula, so none was compared.", "Its two gaps alone don't show whether spin–orbit coupling has inverted the bands.", "With spin–orbit coupling a gap in r²SCAN+rVV10 is usually too narrow, unless the bands are inverted, so it needn't be nearer the real one than the gap without."], "caution": "Some of these results are doubtful; see the notes after them.", "structure": {"cell": {"a": 8.768, "b": 8.794, "c": 5.507, "beta": 90.67}, "sites": [["Cs", "2a", 0, 0, 0], ["Sn", "2a", 0.4743, 0, 0.4872], ["I", "4b", 0.2329, 0.2552, 0.5018], ["Cl", "2a", 0.4551, 0, 0.015]], "relaxed_in": "r²SCAN+rVV10", "before_relaxation": {"source": "a calculated one, made by putting other elements into a structure from the Materials Project or the Crystallography Open Database and relaxing it with the learned potential PET-OMat", "space_group": "Cm", "cell": {"a": 8.958, "b": 8.996, "c": 5.787, "beta": 91.94}, "sites": [["Cs", "2a", 0, 0, 0], ["Sn", "2a", 0.4465, 0, 0.4923], ["I", "4b", 0.2074, 0.255, 0.517], ["Cl", "2a", 0.4211, 0, 0.048]]}}, "values": {"formation_energy_eV_per_atom": -1.253, "energy_above_hull_meV_per_atom": 35, "cohesive_energy_eV_per_atom": 2.95, "band_gap_eV": 0.46, "gap_is_direct": true, "least_direct_gap_eV": 0.46, "density_g_per_cm3": 4.23, "volume_Å3_per_atom": 42.46, "magnetic_order": "none", "formation_energy_with_spin_orbit_eV_per_atom": -1.24, "band_gap_with_spin_orbit_eV": 0.21, "least_direct_gap_with_spin_orbit_eV": 0.23, "dimensions_of_bonding": 3, "is_polar": true, "nearest_neighbours_Å": {"Sn–Cl": 2.6, "Sn–I": 3.09, "Cs–Cl": 3.99}, "neighbours": {"Cs": "4 Cl (1 at 3.99, 2 at 4.42 and 1 at 4.78 Å) and 8 I at 4.09 to 4.23 Å [CsCl₄I₈ cuboctahedron]", "Sn": "2 Cl at 2.60 and 2.91 Å and 4 I (2 at 3.09 and 2 at 3.13 Å) [SnCl₂I₄ octahedron, uneven bonds, angles 86 to 94°]", "I": "2 Sn at 3.09 and 3.13 Å (176° apart) and 4 Cs at 4.09 to 4.23 Å", "Cl": "2 Sn at 2.60 and 2.91 Å (173° apart) and 4 Cs (1 at 3.99, 2 at 4.42 and 1 at 4.78 Å)"}, "lowest_mixture_of_other_formulas": [{"formula": "CsSnI3", "space_group": "Pnma", "share_of_atoms": 0.667, "formation_energy_eV_per_atom": -1.071, "structure_is_from": "the Materials Project"}, {"formula": "CsSnCl3", "space_group": "P2_1/c", "share_of_atoms": 0.333, "formation_energy_eV_per_atom": -1.724, "structure_is_from": "the Materials Project"}], "energy_above_that_mixture_meV_per_atom": 35}, "notes_on_the_results": {"notes": ["DFT reaches this structure both by itself and after a learned potential has taken the relaxation's first steps. No distortion of lower symmetry was looked for, except any that an order of spins or orbitals brings, so the crystal may be unstable against one.", "With a gap as narrow as this crystal's, r²SCAN+rVV10 can put the wrong valley lowest, as it does in Ge.", "Through its 4 I and 2 Cl, Sn shares corners with 6 Sn (Sn–Cl/I–Sn 173 to 176°). That count leaves out Cs.", "No moments survive from a start with parallel spins.", "The band gap is direct, at the zone-boundary point k = (1, 0, −0.5). Here k is in the reciprocal axes of the conventional cell.", "In r²SCAN+rVV10, a gap as narrow as this crystal's is often half the real one, or less."], "on_the_method": {"known_error": "On compounds with a large volume per atom in our tests, it missed measured formation enthalpies by 0.06 eV per atom and volumes by 1.7% on average. Its competing phases and elements may have used any of our builds. Put on one zero, their energies agreed within 0.13 meV per atom in nine of ten, but about one magnetic run in fifty ended in another state."}}, "run_times": {"relaxation_and_ground_state": ["Our DFT code, r²SCAN+rVV10 single point, 3 runs (5 atoms): from 6 s (54 k-points) to 22 s (36 k-points, spin-polarised) on 4 vCPUs, summing to 50 s.", "Our DFT code, r²SCAN+rVV10 relaxation, 4 runs (5 atoms): from 14 s (30 k-points, 6 steps) to 37 s (180 k-points, 7 steps) on 4 vCPUs, summing to 1.7 min.", "Our DFT code, r²SCAN+rVV10 single point with band energies, 2 runs (5 atoms, 108 k-points): 18 s (bands at 18 k-points) and 35 s (bands at 172 k-points) on 4 vCPUs (Intel Xeon 6975P-C).", "Our DFT code, r²SCAN+rVV10+SOC single point with band energies (5 atoms, 54 k-points, bands at 8 k-points): 9 s on 16 vCPUs (AMD EPYC).", "Our DFT code, r²SCAN+rVV10+SOC single point with band energies (5 atoms, 54 k-points, with a search for the band edges over many further k-points): 3 s on one H100 GPU.", "Together these used 16 vCPU-minutes and 3 s of an H100."]}}